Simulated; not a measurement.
{"formula": "K4Al2Nb11O20F", "space_group": "I4/mmm", "property": "elastic stiffness", "method": {"name": "r²SCAN, from the stresses under strains of about 1% with the atoms relaxed, at 0 K", "program": "dft", "known_error": "In our tests of r²SCAN on semiconductors and insulators without moments, the bulk modulus was typically 6% from the measured one (167 crystals), and the shear modulus 4%, mostly too high (57)."}, "notes": ["The constants are the independent ones, in Voigt's notation, with x along a and y in the plane of a and b.", "The first three moduli are a polycrystal's, as Hill's means of Reuss's and Voigt's bounds, and they give the sound speeds and the Debye temperature. The hydrostatic bulk modulus is a single crystal's, in the limit of zero pressure. The minimum conductivity is Cahill's estimate of what vibrations alone would carry in the same solid fully disordered, at high temperature, and isn't the crystal's.", "An elastically stable crystal can still have unstable vibrations."], "values": {"bulk_modulus_GPa": 155, "shear_modulus_GPa": 88.0, "young_modulus_GPa": 222, "poisson_ratio": 0.26, "elastically_stable": true, "elastic_constants_GPa": {"C11": 291, "C12": 120, "C13": 83.1, "C33": 254, "C44": 76.6, "C66": 108}, "density_g_per_cm3": 5.32, "hydrostatic_bulk_modulus_GPa": 154, "bulk_modulus_bounds_GPa": [154, 156], "shear_modulus_bounds_GPa": [87.1, 88.9], "universal_anisotropy_index": 0.12, "bulk_over_shear_modulus": 1.77, "young_moduli_along_x_y_z_GPa": [231, 231, 221], "linear_compressibilities_along_x_y_z_per_TPa": [1.89, 1.89, 2.7], "longitudinal_sound_speed_km_per_s": 7.16, "transverse_sound_speed_km_per_s": 4.07, "mean_sound_speed_km_per_s": 4.52, "debye_temperature_K": 574, "minimum_lattice_thermal_conductivity_W_per_m_K": 1.5}, "structure": {"cell": {"a": 8.799, "c": 12.672}, "sites": [["K", "8i", 0.3082, 0, 0], ["Al", "4d", 0, 0.5, 0.25], ["Nb", "2b", 0, 0, 0.5], ["Nb", "4e", 0, 0, 0.1844], ["Nb", "16m", 0.1616, 0.1616, 0.3377], ["O", "8h", 0.3299, 0.3299, 0], ["O", "16m", 0.1655, 0.1655, 0.1748], ["O", "16n", 0, 0.339, 0.3342], ["F", "2a", 0, 0, 0]], "relaxed_in": "r²SCAN", "starting_structure": "a calculated one from the Materials Project"}, "ground_state": {"method": "r²SCAN", "program": "dft", "energy_above_hull_meV_per_atom": 0, "magnetic_order": "none"}, "notes_on_the_results": {"notes": ["The remaining notes are on the crystal's structure and ground state.", "At its size, the gap in r²SCAN is typically 20 to 40% too narrow, by our tests, and can be under half the real one."]}, "run_times": {"this_property": ["r²SCAN relaxation in a fixed cell for the elastic constants, 5 runs (38 atoms, 5×5×5 k-mesh): from 21 s (2 steps) to 83 s (6 steps) on 16 vCPUs (AMD EPYC), summing to 4.6 min."]}}